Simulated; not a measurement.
{"formula": "RbK2BiBr6", "space_group": "R3", "property": "electric field gradients and quadrupole couplings", "method": {"name": "r²SCAN+rVV10", "program": "dft", "known_error": "In our tests on 74 crystals, 83 quadrupole couplings of various elements lay typically 10% from the measured ones, and within 25% four times in five, though small ones can be far off."}, "notes": ["The gradients are for atoms at rest. Vzz is the tensor's principal value of largest size. A coupling is the size of eQVzz/h, for the isotope's tabulated quadrupole moment Q (Stone, IAEA, INDC(NDS)-0833, 2021, and for Bi arXiv:2503.19488). A site's number counts its element's sites in the structure's order. The gradients are calculated with harder PAW data than usual, which can change the gradients at elements other than Bi by about a tenth.", "Spin–orbit coupling is left out, which can move the gradients at and beside Bi. In our tests it moved some heavy elements' by next to nothing, and Bi's in Bi₂Se₃ by over half.", "The remaining notes are on the crystal's structure and ground state.", "Without spin–orbit coupling, the gap in r²SCAN+rVV10 of a compound of Pb, Bi or Po can be far wider than the real one, as it is in PbTe and Bi₂Te₃.", "With spin–orbit coupling a gap in r²SCAN+rVV10 is usually too narrow, so it needn't be nearer the real one than the gap without."], "values": {"sites": {"Rb": {"Vzz_1e21_V_per_m2": 1.65, "asymmetry": 0.0, "isotope": "87Rb", "quadrupole_coupling_size_MHz": 5.34, "highest_NQR_line_MHz": 2.67}, "K1": {"Vzz_1e21_V_per_m2": 1.04, "asymmetry": 0.0, "isotope": "39K", "quadrupole_coupling_size_MHz": 1.51, "highest_NQR_line_MHz": 0.756}, "K2": {"Vzz_1e21_V_per_m2": 0.47, "asymmetry": 0.0, "isotope": "39K", "quadrupole_coupling_size_MHz": 0.681, "highest_NQR_line_MHz": 0.34}, "Bi": {"Vzz_1e21_V_per_m2": -0.89, "asymmetry": 0.0, "Vzz_axis": "along c", "isotope": "209Bi", "quadrupole_coupling_size_MHz": 9.08, "highest_NQR_line_MHz": 1.51}, "Br1": {"Vzz_1e21_V_per_m2": 20.6, "asymmetry": 0.15, "isotope": "79Br", "quadrupole_coupling_size_MHz": 154, "highest_NQR_line_MHz": 77.1}, "Br2": {"Vzz_1e21_V_per_m2": 21.9, "asymmetry": 0.11, "isotope": "79Br", "quadrupole_coupling_size_MHz": 164, "highest_NQR_line_MHz": 82.1}}}, "structure": {"cell": {"a": 8.125, "c": 20.581}, "sites": [["Rb", "3a", 0, 0, 0], ["K", "3a", 0, 0, 0.2054], ["K", "3a", 0, 0, 0.7219], ["Bi", "3a", 0, 0, 0.5142], ["Br", "9b", 0.052, 0.3478, 0.1065], ["Br", "9b", 0.0616, 0.6725, 0.2676]], "relaxed_in": "r²SCAN+rVV10", "starting_structure": "a calculated one from the Alexandria database"}, "ground_state": {"method": "r²SCAN+rVV10", "program": "dft", "energy_above_hull_meV_per_atom": 45, "magnetic_order": "none"}, "notes_on_the_results": {"notes": ["By Löwdin's projections, Bi's p orbital along the axis of Vzz holds 0.66 electrons, and the two across it 0.66 each on average. These counts move charge from anions to cations, so they compare only between sites with like neighbours, and to about 0.03 electron. In our tests an imbalance of under 0.2 electron followed the gradient poorly."]}, "run_times": {"this_property": ["r²SCAN+rVV10 single point with electric field gradients (10 atoms, 100 k-points, 800 eV cutoff): 43 s on 4 vCPUs (AMD EPYC).", "r²SCAN+rVV10 single point (10 atoms, 100 k-points): 49 s on 4 vCPUs (Intel Xeon).", "Together these used 6.1 vCPU-minutes."]}}